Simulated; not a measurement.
{"formula": "AuCrI4", "space_group": "C2/c", "property": "relaxed structure and formation energy", "method": {"name": "r²SCAN+U+rVV10 (U = 1 eV on Cr)", "program": "our DFT code", "known_error": "On oxides and halides with a U in our tests, it missed measured formation enthalpies by 0.03 eV per atom and volumes by 2% on average. Its competing phases and elements may have used any of our builds. Put on one zero, their energies agreed within 0.13 meV per atom in nine of ten, but about one magnetic run in fifty ended in another state."}, "notes": ["A learned potential took the relaxation's first steps, and DFT finished it. No distortion of lower symmetry was looked for, except any that an order of spins or orbitals brings, so the crystal may be unstable against one.", "The values with spin–orbit coupling rest on a further run, with no atom moved and the spins started along c. All the others leave it out. In our tests on six compounds, our DFT code and VASP differed by 0.01 eV per atom on average in the coupling's effect on the formation energy.", "The hull is built from a list of measured and predicted phases of these elements, in the same method. Most of those were relaxed by a learned potential and then loosely by DFT, which in a few left the potential's cell as it was.", "The energies of the metals with a U, and of O₂, F₂ and Cl₂, each have a shift that is fitted to measured formation enthalpies.", "A label such as I1 counts that element's sites, in the structure's order.", "The formation energy is relative to fcc Au, Cr's fitted energy and solid I₂.", "Our list of phases has no other structure of this formula, so none was compared.", "In our tests on five chlorides and bromides, the gap in r²SCAN with a U was up to 1.5 eV too narrow.", "With spin–orbit coupling a gap in r²SCAN+U+rVV10 is usually too narrow, so it needn't be nearer the real one than the gap without.", "r²SCAN+U+rVV10 can choose the wrong magnetic order, or give one to a crystal that really has none."], "caution": "Some of these results are doubtful; see the notes after them.", "values": {"formation_energy_eV_per_atom": -0.296, "energy_above_hull_meV_per_atom": 92, "band_gap_eV": 1.09, "gap_is_direct": false, "least_direct_gap_eV": 1.25, "density_g_per_cm3": 5.28, "volume_Å3_per_atom": 39.65, "magnetic_order": "ferromagnetic", "kind_of_order_is_decided_in_this_method": false, "net_moment_μB_per_formula_unit": 3.0, "formation_energy_with_spin_orbit_eV_per_atom": -0.273, "band_gap_with_spin_orbit_eV": 0.92, "dimensions_of_bonding": 2, "is_polar": false, "nearest_neighbours_Å": {"Au–I": 2.57, "Cr–I": 2.73}, "neighbours": {"Au": "4 I (2 at 2.57 and 2 at 3.39 Å, the nearest two 178° apart) [AuI₄, with angles of 84, 95, 101 and 178°]", "Cr": "6 I (2 at 2.73, 2 at 2.76 and 2 at 2.79 Å) [CrI₆ octahedron, angles 86 to 94°]", "I1": "2 Cr at 2.73 and 2.76 Å (94° apart) and 1 Au at 3.39 Å", "I2": "1 Au at 2.57 Å and 1 Cr at 2.79 Å (Au–I–Cr 99°)"}, "lowest_mixture_of_other_formulas": [{"formula": "CrI3", "space_group": "P3_112", "share_of_atoms": 0.667, "formation_energy_eV_per_atom": -0.566, "structure_is_from": "the Materials Project"}, {"formula": "AuI3", "space_group": "P2_1/c", "share_of_atoms": 0.222, "formation_energy_eV_per_atom": -0.049, "structure_is_by_analogy": true}, {"formula": "Au", "share_of_atoms": 0.111}], "energy_above_that_mixture_meV_per_atom": 92}, "structure": {"cell": {"a": 7.037, "b": 19.799, "c": 6.894, "beta": 97.81}, "sites": [["Au", "4e", 0, 0.1556, 0.25], ["Cr", "4e", 0, 0.5514, 0.25], ["I", "8f", 0.2232, 0.4537, 0.4565], ["I", "8f", 0.2193, 0.3472, 0.9517]], "relaxed_in": "r²SCAN+U+rVV10 (U = 1 eV on Cr)", "before_relaxation": {"source": "a calculated one from the Alexandria database", "space_group": "C2/c", "cell": {"a": 7.612, "b": 20.206, "c": 7.016, "beta": 93.7}, "sites": [["Au", "4e", 0, 0.1443, 0.25], ["Cr", "4e", 0, 0.5491, 0.25], ["I", "8f", 0.2003, 0.4539, 0.443], ["I", "8f", 0.2093, 0.3515, 0.9212]]}}, "notes_on_the_results": {"notes": ["Another state ties with parallel spins, which are shown by convention.", "Through its 4 I, Au shares edges with 2 Cr, and corners with 2 Cr. Through its 6 I, Cr shares edges with 2 Au and 2 Cr, and corners with 2 Au.", "The strongest bonds, judged by their lengths, form layers, and the shortest contact between those is I–I at 3.92 Å.", "The magnetic order is undecided, since the lowest states are too close to rank with confidence.", "The gap depends on the order: in r²SCAN+U+rVV10 and on the same k-points, another state, with opposed spins and no net moment, has a gap that is 0.10 eV wider.", "Occupations of the d shells' natural orbitals, out of 1 for each spin, with U = 1 eV on Cr: Cr, majority 0.99 × 3, 0.55, 0.53 and minority 0.24, 0.23, 0.06, 0.05 × 2.", "The band gap is indirect, from a point near k = (0.24, 0, −0.36) to the zone-boundary point k = (0, 1, 0). Both edges of the gap belong to the majority spin. The least direct gap within one spin lies at a point near k = (0.48, 0, 0.11). Here k is in the reciprocal axes of the conventional cell."]}, "run_times": {"relaxation_and_ground_state": ["The learned potential PET-OMat, first guess at the structure, which DFT may not use (12 atoms): 10 s on 4 vCPUs (AMD EPYC).", "Our DFT code, r²SCAN+U+rVV10 single point, 4 runs (12 atoms, 24 k-points, spin-polarised): from 21 s (light settings) to 34 s on 4 vCPUs (Intel Xeon), summing to 1.8 min.", "Our DFT code, r²SCAN+U+rVV10 single point, 16 runs (spin-polarised, light settings): from 6 s (12 atoms, 36 k-points) to 84 s (48 atoms, 12 k-points) on 16 vCPUs, summing to 6.7 min.", "Our DFT code, r²SCAN+U+rVV10 relaxation, 5 runs (spin-polarised): from 23 s (12 atoms, 24 k-points, 2 steps) to 80 s (24 atoms, 48 k-points, 2 steps) on 16 vCPUs (Intel Xeon), summing to 4.1 min.", "Our DFT code, r²SCAN+U+rVV10 single point with band energies, 4 runs (12 atoms, spin-polarised): from 12 s (15 k-points, bands at 21 k-points) to 67 s (96 k-points, bands at 66 k-points) on 16 vCPUs, summing to 2.8 min.", "Our DFT code, r²SCAN+U+rVV10+SOC single point with band energies, 2 runs (12 atoms, 15 k-points): 52 s (bands at 21 k-points) and 57 s (with a search for the band edges over many further k-points) on 16 vCPUs (Intel Xeon).", "Together these used 4.2 vCPU-hours."]}}